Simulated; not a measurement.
{"formula": "Sr4Au9Ga13", "space_group": "P-6m2", "property": "Mössbauer parameters", "of": {"nucleus": "197Au"}, "method": {"name": "r²SCAN", "program": "dft", "known_error": "Those of linear gold(I) were 11 to 38% too small, and those of square-planar gold(III) up to 1.9 mm/s off, most of all where the measured one is near zero."}, "notes": ["Spin–orbit coupling is left out, which can move the gradients at and beside Au. In our tests it moved some heavy elements' by next to nothing, and Bi's in Bi₂Se₃ by over half.", "The line was fitted to shifts from −1.47 to +2.45 mm/s, so one outside that range may be further off."], "caution": "Some of these results are doubtful; see the notes after them.", "values": {"sites": {"Au1": {"isomer_shift_mm_per_s": null, "quadrupole_splitting_mm_per_s": -1.36, "Vzz_1e21_V_per_m2": -12.8, "asymmetry": 0.13, "Vzz_axis": "at right angles to c (towards a neighbouring Ga)"}, "Au2": {"isomer_shift_mm_per_s": null, "quadrupole_splitting_mm_per_s": -0.56, "Vzz_1e21_V_per_m2": -4.95, "asymmetry": 0.62, "Vzz_axis": "at right angles to c"}, "Au3": {"isomer_shift_mm_per_s": null, "quadrupole_splitting_mm_per_s": -0.74, "Vzz_1e21_V_per_m2": -6.86, "asymmetry": 0.33, "Vzz_axis": "along c"}}}, "structure": {"cell": {"a": 11.887, "c": 4.316}, "sites": [["Sr", "1a", 0, 0, 0], ["Sr", "3k", 0.462, 0.538, 0.5], ["Au", "3j", 0.2098, 0.7902, 0], ["Au", "3j", 0.5808, 0.4192, 0], ["Au", "3k", 0.8749, 0.1251, 0.5], ["Ga", "1c", "1/3", "2/3", 0], ["Ga", "3k", 0.1329, 0.8671, 0.5], ["Ga", "3k", 0.7463, 0.2537, 0.5], ["Ga", "6l", 0.323, 0.0435, 0]], "relaxed_in": "r²SCAN", "starting_structure": "a guess, made by putting other elements into another crystal's structure, and relaxing or resizing it with learned potentials"}, "ground_state": {"method": "r²SCAN", "program": "dft", "energy_above_hull_meV_per_atom": 6, "magnetic_order": "none"}, "notes_on_the_results": {"notes": ["The parameters are for atoms at rest. Velocities are for the γ ray of 77.3 keV. The splitting has the sign of eQVzz, for the ground level's tabulated quadrupole moment Q of +547 mb (Stone, IAEA, INDC(NDS)-0833, 2021). A site's number counts its element's sites in the structure's order.", "At Au1 the isomer shift comes out as +4.65 mm/s.", "At Au1, a coarser mesh of k-points changes the quadrupole splitting by 0.09 mm/s.", "At Au2 the isomer shift comes out as +3.89 mm/s.", "At Au2, a coarser mesh of k-points changes the quadrupole splitting by 0.06 mm/s.", "At Au3 the isomer shift comes out as +4.29 mm/s.", "At Au3, a coarser mesh of k-points changes the quadrupole splitting by 0.06 mm/s.", "By Löwdin's projections in the DFT code, Au1's d orbitals hold 9.55 electrons, and dxy + dx²−y² − (dxz + dyz)/2 − dz² is +0.02, with z along the axis of Vzz; Au2's d orbitals hold 9.59 electrons, and dxy + dx²−y² − (dxz + dyz)/2 − dz² is +0.04, with z along the axis of Vzz; Au3's d orbitals hold 9.53 electrons, and dxy + dx²−y² − (dxz + dyz)/2 − dz² is +0.02, with z along the axis of Vzz. These counts move charge from anions to cations, so they compare only between sites with like neighbours, and to about 0.03 electron. A positive imbalance makes Vzz more positive, but uneven p orbitals, which aren't counted, often outweigh it.", "The isomer shift is against a source in Pt, from the density at the nucleus by a straight line that is fitted to the measured shifts of 12 sites. It misses those by nearly a fifth of their range, so the shift isn't given as a value."]}, "run_times": {"this_property": ["r²SCAN single point with electric field gradients (26 atoms, 300 k-points): 4.7 min on 4 vCPUs (Intel Xeon).", "r²SCAN single point with electric field gradients on a coarser k-mesh as a check (26 atoms, 160 k-points): 80 s on 4 vCPUs (Intel Xeon).", "r²SCAN single point (26 atoms, 300 k-points): 1.7 min on 16 vCPUs (Intel Xeon).", "Together these used 51 vCPU-minutes."]}}